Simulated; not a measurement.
{"molecule": "ReO", "what": "The cross section and rate for the ionisation of rhenium monoxide by electrons, with its polarisability, in the gas", "formula": "ORe", "about": "Each species is calculated as one molecule in vacuum, in its lowest form found. Molecules are chosen to fill series, and some have never been made.", "series": ["The ions of MO, in the gas", "The ions of ReOₙ, in the gas", "The ions of ReOFₙ, in the gas", "The ions of ReOClₙ, in the gas"], "method": {"structure": "The lowest form found of the neutral, a quartet, from starts that the learned potential OrbMol-v2 proposed. It was relaxed in ωB97X-D3(BJ), in PySCF.", "cross_section": "The binary-encounter-Bethe (BEB) model of Kim and Rudd (Phys. Rev. A 50, 3954), a formula with no fitted constant, on the binding and kinetic energies of Hartree–Fock orbitals from PySCF 2.15.1. Those are in def2-TZVP. The level with the largest share (89%) of the orbital that ωB97X-D3(BJ)'s ion lacks is moved to ωB97M-V's vertical ionisation energy, as is any that lies above that, and the others keep Hartree–Fock's energies, which are often too deep. The rates depend strongly on those levels, so they're rougher than the peak. It's the total over all the ions that a collision gives, but leaves out excitation followed by autoionisation. Orbitals of like energies are listed together. Atoms beyond Ne have that basis uncontracted, and SBKJC core potentials, after Huo and Kim (Chem. Phys. Lett. 319, 576). Ionisation from those cores is left out.", "on_G₀W₀'s_levels": "The same sum, on ωB97X-D3(BJ)'s orbitals in that basis, with their binding energies from PySCF's G₀W₀ (density-fitted, by analytic continuation), and with no level moved. Each estimates a band of the photoelectron spectrum, without spin–orbit coupling, though beyond about 20 eV a real band often breaks up into satellites. Levels that DFT puts deeper than 40 eV only keep DFT's energies, and are marked so. A level's make-up is Löwdin's, in the free atoms' orbitals. Each spin has levels of its own, which only roughly stand for the ion's multiplets.", "dipole_and_polarisability": "ωB97M-V without its VV10 term, in PySCF, with all electrons in x2c-TZVPPall and diffuse functions. The polarisability is the electronic part alone, from the dipole in small static fields."}, "checks_against_measurements": ["On 1 measured peak cross section of a transition metal's compound, BEB on Hartree–Fock's levels is off by 0.30 Å² (2.0%), but that is too few to judge. BEB on G₀W₀'s levels is off by 9.7%.", "The rates, and the cross sections away from the peak, aren't checked.", "On 23 measured first photoelectron bands of transition metals' compounds (mostly closed shells), G₀W₀ is off by a mean of 0.25 eV (2.6%) and at most 0.7 eV, which passes the limit of 5% that was set beforehand. Their deeper levels aren't checked.", "On 16 measured polarisabilities (of hydrides, halides, three metallocenes and OsO4), ωB97M-V is off by a mean of 0.31 Å³ (3.6%), which passes the limit of 6% that was set beforehand, as do its trends. It had no case like this one, so this counts as unchecked."], "doubts": ["Some of these results are doubtful; see the notes after them."], "vertical_ionisation_energy_eV": {"ωB97M-V": 8.53, "PBE0-D3(BJ)": 8.24, "r²SCAN-D4": 8.22, "B2GP-PLYP-D3(BJ)": 8.7, "CCSD(T)": 8.38}, "Hartree–Fock_orbitals_[binding_eV,kinetic_eV,electrons]": [[6.8, 11.6, 1, "moved to the ionisation energy"], [9.9, 25.6, 1], [10.3, 60.8, 1], [12.9, 51.7, 2], [13.4, 47.0, 1], [15.4, 58.6, 1], [16.0, 64.4, 1], [16.6, 68.3, 1], [17.1, 54.1, 1], [17.4, 62.6, 1], [33.2, 80.8, 1], [36.0, 85.6, 1], [55.1, 54.7, 2], [57.4, 52.8, 1], [62.6, 52.5, 3], [99.4, 40.2, 1], [104.1, 39.0, 1], [560.8, 794.6, 2]], "BEB_cross_section_Å²": {"10 eV": 0.247, "12 eV": 0.78, "15 eV": 1.63, "20 eV": 3.04, "30 eV": 4.83, "50 eV": 6.1, "70 eV": 6.34, "100 eV": 6.18, "200 eV": 5.01, "500 eV": 3.03, "1000 eV": 1.86}, "its_peak": {"eV": 73, "Å²": 6.34}, "BEB_rate_coefficient_for_Maxwellian_electrons_m³_per_s": {"kT = 2 eV": {"value": 3.7e-16, "with_the_methods'_highest_and_lowest_ionisation_energies": [3.4e-16, 4.3e-16]}, "kT = 3 eV": {"value": 2.3e-15, "with_the_methods'_highest_and_lowest_ionisation_energies": [2.2e-15, 2.6e-15]}, "kT = 5 eV": {"value": 1.2e-14, "with_the_methods'_highest_and_lowest_ionisation_energies": [1.2e-14, 1.3e-14]}, "kT = 10 eV": {"value": 5.2e-14, "with_the_methods'_highest_and_lowest_ionisation_energies": [5.1e-14, 5.4e-14]}}, "on_G₀W₀'s_levels": {"G₀W₀_levels_[binding_eV,kinetic_eV,electrons,make-up]": [[8.0, 20.7, 1, "74% Re 6s, 22% Re 5d"], [8.6, 57.5, 1, "56% Re 5d, 37% O 2p"], [9.5, 23.1, 1, "73% Re 6s, 20% Re 5d"], [10.5, 50.2, 2, "98% Re 5d"], [12.9, 55.2, 1, "74% O 2p, 25% Re 5d"], [13.6, 55.1, 2, "70% O 2p, 29% Re 5d"], [14.0, 66.8, 1, "71% O 2p"], [14.3, 54.8, 1, "60% O 2p, 39% Re 5d"], [14.3, 66.0, 1, "65% O 2p, 25% Re 5d"], [28.8, 83.9, 2, "82% O 2s"], [52.1, 54.4, 2, "100% Re 5p", "DFT's"], [54.2, 53.4, 2, "98% Re 5p", "DFT's"], [55.0, 53.2, 2, "98% Re 5p", "DFT's"], [91.9, 40.4, 2, "99% Re 5s", "DFT's"], [524.1, 793.9, 2, "100% O 1s", "DFT's"]], "BEB_cross_section_Å²": {"8 eV": 0.00694, "10 eV": 0.443, "12 eV": 1.17, "15 eV": 2.32, "20 eV": 4.11, "30 eV": 6.15, "50 eV": 7.56, "70 eV": 7.79, "100 eV": 7.52, "200 eV": 6.02, "500 eV": 3.59, "1000 eV": 2.19}, "its_peak": {"eV": 70, "Å²": 7.79}, "BEB_rate_coefficient_for_Maxwellian_electrons_m³_per_s": {"kT = 2 eV": 5.7e-16, "kT = 3 eV": 3.4e-15, "kT = 5 eV": 1.7e-14, "kT = 10 eV": 6.8e-14}, "agreement": "Its first level, at 7.95 eV, is 7% below ωB97M-V's vertical ionisation energy. Its peak is 23% above that on Hartree–Fock's levels, and its rate at kT = 3 eV is 46% above theirs."}, "in_ωB97M-V": {"dipole_moment_D": 2.7, "mean_polarisability_Å³": 8.49}, "atoms_in_ωB97X-D3(BJ)_Å": "Re 0.000 0.000 0.000; O 0.249 0.740 1.480", "notes_on_the_results": {"doubts": ["The methods disagree on the spin of ReO: the doublet is lower in r²SCAN-D4, by up to 0.04 eV. The relaxed ReO is taken as the quartet in every method.", "The methods disagree on the spin of ReO: the sextet is lower in PBE0-D3(BJ) and r²SCAN-D4, by up to 0.15 eV. The relaxed ReO is taken as the quartet in every method.", "The run of ReO with spin–orbit coupling didn't converge in its own spin, so its values lack that shift."]}, "run_times": ["ωB97X-D3(BJ) relaxations of a neutral species, with its vibrations, and its single points in four functionals and with spin–orbit coupling, and its ions at that structure, its Hartree–Fock orbitals and its dipole in small fields, in PySCF (2 atoms): 385 s on 4 vCPUs (AMD EPYC).", "ωB97X-D3(BJ) single points of a neutral and its cation, with the neutral's Hartree–Fock orbitals and G0W0 levels, in PySCF (2 atoms): 14 s on 4 vCPUs (AMD EPYC)."]}